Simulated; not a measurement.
{"formula": "La2MgZrO6", "space_group": "R-3", "property": "refractive index and optical absorption", "method": {"name": "r²SCAN by independent particles, moved to HSE06's gap, without excitons, local fields, phonons or spin–orbit coupling", "program": "dft", "known_error": "In our tests on 54 crystals with direct gaps over 1.2 eV, it missed the refractive index measured below the gap by 3% on average, while Abbe numbers were about a quarter too high, and absorption near the edge was often only half the measured."}, "notes": ["r²SCAN misplaces the f levels of La, so the transitions from or to them are unreliable.", "The onsets share the error of HSE06's gap. In our tests on 19 crystals other than halides to which it gave over 6 eV, HSE06 missed the measured gap, mostly an edge of absorption, by 0.65 eV on average, and was usually too narrow.", "The remaining notes are on the crystal's structure and ground state.", "The gap in r²SCAN is typically 20 to 30% too narrow, by our tests."], "values": {"refractive_index_at_long_wavelengths": 2.03, "electronic_permittivity": 4.12, "refractive_index_at_589_nm": 2.07, "refractive_index_at_589_nm_by_polarisation": {"across c": 2.09, "along c": 2.01}, "birefringence_at_long_wavelengths": 0.083, "birefringence_at_589_nm": 0.087, "abbe_number": 41, "onset_of_direct_absorption_at_1_per_μm_eV": 6.12, "onset_above_band_gap_eV": 0.08, "onset_of_direct_absorption_at_10_per_μm_eV": 6.36, "direct_absorption_at_589_nm_per_μm": 0, "efficiency_of_an_ideal_solar_cell_0.5_μm_thick_by_direct_absorption_percent": 0.0}, "structure": {"cell": {"a": 5.752, "c": 13.805}, "sites": [["La", "6c", 0, 0, 0.2471], ["Mg", "3a", 0, 0, 0], ["Zr", "3b", 0, 0, 0.5], ["O", "18f", 0.0011, 0.4125, 0.7503]], "relaxed_in": "r²SCAN", "starting_structure": "a calculated one from the Alexandria database"}, "ground_state": {"method": "r²SCAN", "program": "dft", "energy_above_hull_meV_per_atom": 24, "magnetic_order": "none"}, "notes_on_the_results": {"notes": ["Every transition is moved up by 1.22 eV, which makes the least direct gap 6.08 eV, as in HSE06. The band gap in HSE06 is 6.05 eV, and without phonons nothing is absorbed between the two.", "The transition across r²SCAN's least direct gap, at Γ, is weak: its Kane energy 2|p|²/m is 0.12 eV, as a mean over polarisations (0.00 across c and 0.35 along c). The first transition at that point whose mean Kane energy is 1 eV or more lies 0.60 eV higher.", "The polarisations' onsets lie close together: their spread, from where one reaches 1 per μm to where all do, is 0.05 eV.", "Up to 13 eV, the mean ε₂, smoothed by 0.1 eV, has peaks of 5.5 at 7.0 eV, 6.6 at 9.1 eV, 6.1 at 10.4 eV and 5.3 at 12.1 eV.", "The remaining notes are on the crystal's structure and ground state.", "Another structure of this formula, one from Alexandria in space group P2_1/c, lies 20 meV per atom below the crystal."]}, "run_times": {"this_property": ["HSE06 single point with band energies (10 atoms, 50 k-points, bands at 3 k-points): 15 s on 16 vCPUs (AMD EPYC).", "r²SCAN single point with independent-particle optics (10 atoms, 5×5×5 k-mesh, 99 bands, k·p interpolation between the k-points): 63 s on 4 vCPUs (AMD EPYC).", "r²SCAN single point with independent-particle optics (10 atoms, 5×5×5 k-mesh, 1 k-point for the optics, 48 empty bands): 15 s on 4 vCPUs (AMD EPYC).", "Together these used 9.2 vCPU-minutes."]}}